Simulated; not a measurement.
{"formula": "NiPt2", "space_group": "Immm", "property": "a calculation that gave no result", "of": {"calculation": "magnetocrystalline anisotropy", "settings": {"functional": "r2SCAN", "self-consistent": false}}, "method": {"name": "magnetocrystalline anisotropy, for the crystal as relaxed in r²SCAN", "program": "dft"}, "notes": ["The remaining notes are on the crystal's structure and ground state.", "r²SCAN can give a metal moments that are too large, or that the real one lacks, and can choose the wrong order."], "caution": "The crystal's structure or ground state is in some doubt; see the notes after the results.", "structure": {"cell": {"a": 2.729, "b": 3.715, "c": 8.269}, "sites": [["Ni", "2a", 0, 0, 0], ["Pt", "4i", 0, 0, 0.3398]], "relaxed_in": "r²SCAN", "starting_structure": "a calculated one from the Alexandria database"}, "ground_state": {"method": "r²SCAN", "program": "dft", "energy_above_hull_meV_per_atom": 55, "magnetic_order": "ferromagnetic"}, "notes_on_the_results": {"notes": ["The anisotropy is not settled, since the finest k-mesh gives K = 1.04 MJ/m³, but only to within about 0.48. Spin–orbit coupling is added to the collinear state by second variation. In r²SCAN the spin moments within atomic spheres are Ni 1.00, Pt 0.42 μB. The net spin moment gives μ₀M = 0.49 T. The magnetic atoms are taken to be those of Ni. The finest k-mesh has 27,648 points, with 37 empty bands and a smearing of 0.1 eV.", "The remaining notes are on the crystal's structure and ground state.", "The crystal lies 55 meV per atom above another structure of this formula, one from Alexandria in space group I4/mmm."]}, "run_times": {"this_calculation": ["r²SCAN single point with force-theorem magnetic anisotropy (3 atoms, 1,024 k-points, spin-polarised): 64 s on 4 vCPUs (Intel Xeon).", "r²SCAN single point with force-theorem magnetic anisotropy, 2 runs (3 atoms, 1,024 k-points, spin-polarised): 36 s (8,192-point k-mesh for the non-self-consistent bands) and 2.4 min (27,648-point k-mesh for the non-self-consistent bands) on 16 vCPUs (Intel Xeon).", "pymatgen, Ewald sums of magnetic dipoles: 1 s on 4 vCPUs (AMD EPYC).", "Together these used 53 vCPU-minutes."]}}